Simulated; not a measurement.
{"formula": "Ti3Pd5", "space_group": "P4/mmm", "property": "plasma frequency and Fermi velocity", "method": {"name": "r²SCAN", "program": "The DFT code and BoltzTraP2 26.3.1", "known_error": "In our tests on 28 metals, its plasma frequencies missed the measured ones by 13% in the median and were mostly too high, most of all in the magnets Fe and FeSn, at 1.7 and 2.6 times the measured."}, "notes": ["BoltzTraP2 interpolated the bands from 408 irreducible k-points. The sums over the Fermi surface are at 300 K, without spin–orbit coupling. The plasma frequency is Drude's, unscreened. All electrons are taken to have one mean free path λ, which isn't calculated. Correlations that make electrons heavier are left out."], "structure": {"cell": {"a": 3.279, "c": 11.428}, "sites": [["Ti", "1a", 0, 0, 0], ["Ti", "2h", 0.5, 0.5, 0.3629], ["Pd", "1b", 0, 0, 0.5], ["Pd", "2g", 0, 0, 0.2576], ["Pd", "2h", 0.5, 0.5, 0.1196]], "relaxed_in": "r²SCAN", "starting_structure": "a calculated one from the Materials Project"}, "values": {"plasma_frequency_eV": 3.67, "rms_fermi_velocity_1e5_m_per_s": 3.74, "resistivity_times_mean_free_path_1e-16_ohm_m2": 14.4, "lowest_plasma_frequency_eV": 2.51, "highest_plasma_frequency_eV": 4.13, "resistivity_times_mean_free_path_along_best_axis_1e-16_ohm_m2": 11.3, "resistivity_times_mean_free_path_along_worst_axis_1e-16_ohm_m2": 32.2}, "ground_state": {"method": "r²SCAN", "program": "dft", "energy_above_hull_meV_per_atom": 0, "magnetic_order": "none"}, "notes_on_the_results": {"notes": ["The plasma frequency is 4.13 eV in the ab plane and 2.51 along c, with a root mean square of 3.67.", "The resistivity times λ is 11.3 × 10⁻¹⁶ Ω m² in the ab plane and 32.2 along c, with a harmonic mean of 14.4."]}, "run_times": {"this_property": ["r²SCAN single point with band energies, 2 runs (8 atoms, 392 k-points): 17 s (bands at 72 k-points) and 41 s (bands at 164 k-points) on 4 vCPUs.", "r²SCAN single point with band energies, 3 runs (8 atoms, 392 k-points): from 11 s (bands at 320 k-points) to 30 s (bands at 408 k-points) on 16 vCPUs, summing to 52 s.", "BoltzTraP2, band interpolation and Boltzmann transport, 3 runs (8 atoms, 6 bands): from 4 s (72 irreducible k-points) to 5 s (408 irreducible k-points) on 4 vCPUs (AMD EPYC), summing to 13 s.", "Together these used 19 vCPU-minutes."]}}